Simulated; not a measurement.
{"material": "Bi(0001) on V-ended V₃Si(001) (A15 structure)", "family": "metal films on silicides and a germanide", "design": {"metal": "Bi(0001)", "substrate": "V3Si(001):V"}, "interface": "Bi(0001) on V-ended V₃Si(001) (A15 structure)", "metal_structure": "α-arsenic", "model": "A clean film on a clean face, at 0 K. It is strained to a common cell with at least six of its atoms to a layer, and never to a smaller one or a multiple of that, even where the two lattices match, so it usually meets the face at many different sites. The work of adhesion is the work to part them, or twice the metal's surface energy if that is less. The contact angle follows from it by the Young–Dupré equation.", "method": "r²SCAN+rVV10 with PAW at 450 eV, in the DFT code. The learned potential PET-MAD searched for the face's reconstruction and the film's placing, and DFT relaxed the lowest that it found, with the ceramic's lower half held and the film's outer layers rigid. There is no dipole correction. Each material's crystal and surface energy, and an insulator's band edges, were calculated once beforehand, and aren't among this design's timed runs.", "check_against_measurements": {"summary": "No measurement of wetting was found for these crystals, so the values are unchecked. On insulating oxides and halides, the same method's changes were 0.73 J/m² off, against 0.84 for predicting none.", "properties": {}}, "warnings": ["This face's ending names its highest atoms, or an ionic crystal's highest cation, which needn't make up its whole outer plane.", "There is no spin–orbit coupling, which weakens the bonds of metallic bismuth, and lowers the conduction edge of a compound of lead or bismuth."], "caution": "Some of these results are doubtful; see the notes after them.", "work_of_adhesion_J_per_m2": 0.62, "work_to_part_J_per_m2": 1.74, "work_to_part_before_sides_relax_J_per_m2": 2.6, "work_to_part_by_PET_MAD_J_per_m2": 1.45, "given_back_as_sides_relax_J_per_m2": {"film": 0.72, "ceramic": 0.14}, "contact_angle_degrees": 0, "metal_surface_energy_J_per_m2": 0.31, "ceramic_surface_energy_mean_of_both_faces_J_per_m2": 2.97, "first_layer_above_highest_ceramic_atom_angstrom": 1.46, "first_layer_to_nearest_ceramic_atom": {"Bi–V": {"least_angstrom": 2.75, "mean_angstrom": 2.86, "film_atoms": 6, "film_atoms_near_the_least": 6, "near_means_within_angstrom": 0.35}, "Bi–Si": {"least_angstrom": 3.01, "mean_angstrom": 3.53, "film_atoms": 6, "film_atoms_near_the_least": 1, "near_means_within_angstrom": 0.35}}, "in_the_top_angstrom_of_a_cell_of_the_bare_face": "1 V", "area_angstrom2": 109.0, "film_principal_strains": [0.0327, -0.0063], "angle_as_laid_between_film_shortest_in_plane_bond_and_face_shortest_repeat_degrees": 0.0, "k_mesh": [5, 1, 1], "crystals": ["V₃Si is indexed in Pm-3n, with a = 4.668 Å, as DFT relaxed it. It started from the Crystallography Open Database's entry 2300555, which PET-MAD relaxed first.", "Bi is indexed in R-3m, with a = 4.521 Å, c = 12.034 Å, as DFT relaxed it. It started from the Crystallography Open Database's entry 9009658, which PET-MAD relaxed first."], "structure_relaxed_by_PET_MAD": {"cell_angstrom": [[4.668, 0.0, 0.0], [0.0, 23.342, 0.0], [0.0, 0.0, 30.83]], "elements": ["V", "V", "V", "V", "V", "V", "V", "V", "V", "V", "Si", "Si", "Si", "Si", "Si", "V", "V", "V", "V", "V", "V", "V", "V", "V", "V", "V", "V", "V", "V", "V", "Si", "Si", "Si", "Si", "Si", "V", "V", "V", "V", "V", "V", "V", "V", "V", "V", "V", "V", "V", "V", "V", "Si", "Si", "Si", "Si", "Si", "V", "V", "V", "V", "V", "V", "V", "V", "V", "V", "V", "V", "V", "V", "V", "Si", "Si", "Si", "Si", "Si", "V", "V", "V", "V", "V", "Bi", "Bi", "Bi", "Bi", "Bi", "Bi", "Bi", "Bi", "Bi", "Bi", "Bi", "Bi", "Bi", "Bi", "Bi", "Bi", "Bi", "Bi", "Bi", "Bi", "Bi", "Bi", "Bi", "Bi", "Bi", "Bi", "Bi", "Bi", "Bi", "Bi", "Bi", "Bi", "Bi", "Bi", "Bi", "Bi"], "positions_angstrom": [[2.333, 3.515, 5.627], [2.333, 8.184, 5.627], [2.333, 12.852, 5.627], [2.333, 17.52, 5.627], [2.333, 22.189, 5.627], [2.333, 1.152, 5.628], [2.333, 5.821, 5.628], [2.333, 10.489, 5.628], [2.333, 15.158, 5.628], [2.333, 19.826, 5.628], [4.667, 0.0, 5.5], [4.667, 4.668, 5.5], [4.667, 9.337, 5.5], [4.667, 14.005, 5.5], [4.667, 18.674, 5.5], [4.667, 2.334, 6.493], [4.667, 7.003, 6.493], [4.667, 11.671, 6.493], [4.667, 16.34, 6.493], [4.667, 21.008, 6.493], [1.17, -0.0, 7.821], [1.17, 4.668, 7.821], [1.17, 9.337, 7.821], [1.17, 14.005, 7.821], [1.17, 18.674, 7.821], [3.497, 23.342, 7.821], [3.497, 4.668, 7.821], [3.497, 9.336, 7.821], [3.497, 14.005, 7.821], [3.497, 18.673, 7.821], [2.334, 2.334, 7.857], [2.334, 7.002, 7.857], [2.334, 11.671, 7.857], [2.334, 16.339, 7.857], [2.334, 21.008, 7.857], [0.0, 2.334, 8.978], [0.0, 7.003, 8.978], [0.0, 11.671, 8.978], [0.0, 16.34, 8.978], [0.0, 21.008, 8.978], [2.324, 3.495, 10.163], [2.33, 8.169, 10.151], [2.341, 12.843, 10.163], [2.338, 17.492, 10.164], [2.334, 22.168, 10.158], [2.33, 1.172, 10.15], [2.322, 5.842, 10.16], [2.333, 10.511, 10.156], [2.341, 15.173, 10.168], [2.338, 19.825, 10.141], [-0.003, 0.001, 10.127], [-0.022, 4.669, 10.129], [-0.002, 9.34, 10.134], [-0.005, 14.005, 10.154], [0.004, 18.662, 10.15], [4.654, 2.345, 11.435], [4.654, 6.991, 11.423], [4.674, 11.696, 11.443], [4.678, 16.317, 11.426], [4.678, 21.005, 11.412], [1.144, -0.022, 12.406], [1.143, 4.677, 12.372], [1.142, 9.349, 12.431], [1.161, 14.01, 12.423], [1.139, 18.659, 12.471], [3.538, 0.003, 12.418], [3.509, 4.678, 12.469], [3.534, 9.339, 12.43], [3.557, 14.008, 12.53], [3.542, 18.658, 12.461], [2.312, 2.327, 12.48], [2.312, 7.011, 12.476], [2.347, 11.688, 12.478], [2.349, 16.329, 12.489], [2.345, 20.972, 12.451], [-0.082, 2.086, 13.752], [-0.063, 7.31, 13.751], [0.011, 11.457, 13.765], [0.011, 16.581, 13.752], [0.014, 20.981, 13.712], [2.304, 18.497, 15.16], [5.797, 37.361, 15.194], [2.684, 25.883, 16.046], [6.966, 22.683, 14.958], [2.374, 32.908, 15.028], [4.948, 28.054, 14.991], [4.517, 21.104, 16.567], [4.643, 16.646, 16.526], [2.566, 28.894, 17.481], [4.94, 24.208, 17.363], [3.62, 35.534, 16.342], [4.866, 30.897, 16.701], [4.989, 19.604, 19.706], [2.654, 15.713, 19.706], [4.989, 27.384, 19.706], [2.654, 23.494, 19.706], [4.989, 35.165, 19.706], [2.654, 31.275, 19.706], [2.654, 18.307, 21.319], [4.988, 37.759, 21.319], [2.654, 26.088, 21.319], [4.988, 22.197, 21.319], [2.654, 33.868, 21.319], [4.988, 29.978, 21.319], [2.654, 20.9, 23.717], [4.989, 17.01, 23.717], [2.654, 28.681, 23.717], [4.989, 24.791, 23.717], [2.654, 36.462, 23.717], [4.989, 32.572, 23.717], [4.989, 19.604, 25.33], [2.654, 15.713, 25.33], [4.989, 27.384, 25.33], [2.654, 23.494, 25.33], [4.989, 35.165, 25.33], [2.654, 31.275, 25.33]]}, "structure_relaxed_by_DFT": {"cell_angstrom": [[4.668, 0.0, 0.0], [0.0, 23.342, 0.0], [0.0, 0.0, 30.83]], "elements": ["V", "V", "V", "V", "V", "V", "V", "V", "V", "V", "Si", "Si", "Si", "Si", "Si", "V", "V", "V", "V", "V", "V", "V", "V", "V", "V", "V", "V", "V", "V", "V", "Si", "Si", "Si", "Si", "Si", "V", "V", "V", "V", "V", "V", "V", "V", "V", "V", "V", "V", "V", "V", "V", "Si", "Si", "Si", "Si", "Si", "V", "V", "V", "V", "V", "V", "V", "V", "V", "V", "V", "V", "V", "V", "V", "Si", "Si", "Si", "Si", "Si", "V", "V", "V", "V", "V", "Bi", "Bi", "Bi", "Bi", "Bi", "Bi", "Bi", "Bi", "Bi", "Bi", "Bi", "Bi", "Bi", "Bi", "Bi", "Bi", "Bi", "Bi", "Bi", "Bi", "Bi", "Bi", "Bi", "Bi", "Bi", "Bi", "Bi", "Bi", "Bi", "Bi", "Bi", "Bi", "Bi", "Bi", "Bi", "Bi"], "positions_angstrom": [[2.333, 3.515, 5.627], [2.333, 8.184, 5.627], [2.333, 12.852, 5.627], [2.333, 17.52, 5.627], [2.333, 22.189, 5.627], [2.333, 1.152, 5.628], [2.333, 5.821, 5.628], [2.333, 10.489, 5.628], [2.333, 15.158, 5.628], [2.333, 19.826, 5.628], [4.667, 0.0, 5.5], [4.667, 4.668, 5.5], [4.667, 9.337, 5.5], [4.667, 14.005, 5.5], [4.667, 18.674, 5.5], [4.667, 2.334, 6.493], [4.667, 7.003, 6.493], [4.667, 11.671, 6.493], [4.667, 16.34, 6.493], [4.667, 21.008, 6.493], [1.17, -0.0, 7.821], [1.17, 4.668, 7.821], [1.17, 9.337, 7.821], [1.17, 14.005, 7.821], [1.17, 18.674, 7.821], [3.497, 23.342, 7.821], [3.497, 4.668, 7.821], [3.497, 9.336, 7.821], [3.497, 14.005, 7.821], [3.497, 18.673, 7.821], [2.334, 2.334, 7.857], [2.334, 7.002, 7.857], [2.334, 11.671, 7.857], [2.334, 16.339, 7.857], [2.334, 21.008, 7.857], [0.0, 2.334, 8.978], [0.0, 7.003, 8.978], [0.0, 11.671, 8.978], [0.0, 16.34, 8.978], [0.0, 21.008, 8.978], [2.328, 3.502, 10.142], [2.335, 8.162, 10.134], [2.337, 12.834, 10.157], [2.339, 17.495, 10.165], [2.342, 22.163, 10.155], [2.333, 1.181, 10.139], [2.328, 5.854, 10.149], [2.338, 10.524, 10.158], [2.334, 15.183, 10.156], [2.34, 19.841, 10.132], [0.001, 0.004, 10.12], [-0.015, 4.674, 10.116], [0.005, 9.342, 10.126], [-0.009, 14.008, 10.145], [0.008, 18.669, 10.146], [4.649, 2.352, 11.394], [4.66, 6.998, 11.389], [4.676, 11.692, 11.43], [4.668, 16.337, 11.396], [4.676, 21.02, 11.4], [1.116, -0.026, 12.421], [1.159, 4.677, 12.379], [1.131, 9.34, 12.437], [1.172, 14.02, 12.389], [1.12, 18.654, 12.492], [3.551, 0.024, 12.434], [3.497, 4.684, 12.448], [3.56, 9.346, 12.422], [3.561, 14.019, 12.583], [3.537, 18.654, 12.448], [2.306, 2.34, 12.444], [2.313, 6.998, 12.45], [2.355, 11.704, 12.451], [2.34, 16.326, 12.452], [2.349, 20.974, 12.421], [-0.077, 2.205, 13.719], [-0.074, 7.342, 13.757], [0.018, 11.436, 13.764], [-0.017, 16.563, 13.739], [0.015, 21.018, 13.708], [2.225, 18.487, 15.214], [5.833, 37.374, 15.147], [2.673, 25.867, 15.982], [6.954, 22.595, 14.956], [2.436, 32.843, 15.051], [4.912, 28.108, 14.973], [4.554, 21.01, 16.543], [4.568, 16.622, 16.5], [2.513, 28.844, 17.446], [4.945, 24.18, 17.265], [3.601, 35.509, 16.295], [4.812, 30.888, 16.698], [4.99, 19.569, 19.609], [2.656, 15.678, 19.609], [4.99, 27.35, 19.609], [2.656, 23.459, 19.609], [4.99, 35.13, 19.609], [2.656, 31.24, 19.609], [2.656, 18.272, 21.222], [4.99, 37.724, 21.222], [2.656, 26.053, 21.222], [4.99, 22.162, 21.222], [2.656, 33.833, 21.222], [4.99, 29.943, 21.222], [2.656, 20.866, 23.62], [4.99, 16.975, 23.62], [2.656, 28.646, 23.62], [4.99, 24.756, 23.62], [2.656, 36.427, 23.62], [4.99, 32.537, 23.62], [4.99, 19.569, 25.233], [2.656, 15.678, 25.233], [4.99, 27.35, 25.233], [2.656, 23.459, 25.233], [4.99, 35.13, 25.233], [2.656, 31.24, 25.233]]}, "work_of_adhesion_is_capped": "The calculated work to part is larger than the metal's own work of cohesion, so the work of adhesion is the latter. The work to part is the interface's, and a margin of under about 0.1 J/m² doesn't settle which would break first.", "notes_on_the_results": {"warnings": ["The first layer's atoms have moved sideways against one another by 1.1 Å in rms, so that layer has turned or rearranged under the rest of the film, and the results are for that structure. In PET-MAD this placing takes 1.45 J/m² to part, against a median of 1.42 for all 16."]}, "run_times": ["search of a film's placings with PET-MAD (116 atoms): 131 s on 16 vCPUs (AMD EPYC).", "r²SCAN+rVV10 relaxation of a slab, 5 runs (36 to 116 atoms): 41 to 379 s each on 16 vCPUs (AMD EPYC)."]}